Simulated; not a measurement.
{"formula": "Ca8BiSb5", "space_group": "I-4", "property": "plasma frequency and Fermi velocity", "method": {"name": "r²SCAN+rVV10", "program": "The DFT code and BoltzTraP2 26.3.1", "known_error": "In our tests on 28 metals, its plasma frequencies missed the measured ones by 13% in the median and were mostly too high, most of all in the magnets Fe and FeSn, at 1.7 and 2.6 times the measured."}, "notes": ["BoltzTraP2 interpolated the bands from 75 irreducible k-points. The sums over the Fermi surface are at 300 K, without spin–orbit coupling. The plasma frequency is Drude's, unscreened. All electrons are taken to have one mean free path λ, which isn't calculated. Correlations that make electrons heavier are left out."], "caution": "The crystal's structure or ground state is in some doubt; see the notes after the results.", "structure": {"cell": {"a": 9.467, "c": 9.431}, "sites": [["Ca", "8g", 0.0745, 0.1783, 0.3048], ["Ca", "8g", 0.0752, 0.3284, 0.9499], ["Bi", "2a", 0, 0, 0], ["Sb", "2c", 0, 0.5, 0.25], ["Sb", "8g", 0.127, 0.2506, 0.6276]], "relaxed_in": "r²SCAN+rVV10", "starting_structure": "a calculated one from the Alexandria database"}, "values": {"plasma_frequency_eV": 1.92, "rms_fermi_velocity_1e5_m_per_s": 2.42, "resistivity_times_mean_free_path_1e-16_ohm_m2": 37.1, "lowest_plasma_frequency_eV": 1.91, "highest_plasma_frequency_eV": 1.92, "resistivity_times_mean_free_path_along_best_axis_1e-16_ohm_m2": 36.8, "resistivity_times_mean_free_path_along_worst_axis_1e-16_ohm_m2": 37.8}, "ground_state": {"method": "r²SCAN+rVV10", "program": "dft", "energy_above_hull_meV_per_atom": 22, "magnetic_order": "none"}, "notes_on_the_results": {"notes": ["The plasma frequency is 1.92 eV in the ab plane and 1.91 along c, with a root mean square of 1.92. On their own k-mesh, these sums have 0.73 states per eV and atom at the Fermi level.", "The resistivity times λ is 36.8 × 10⁻¹⁶ Ω m² in the ab plane and 37.8 along c, with a harmonic mean of 37.1.", "The remaining notes are on the crystal's structure and ground state.", "The ground state's Fermi level lies about 0.7 eV below a gap of about 1.3 eV, with 2 holes between them for every 14 atoms.", "Spin–orbit coupling takes the ground state's density of states at the Fermi level from 0.69 to 0.49 per eV per atom. So large a change may come from a sharp peak, and is then unreliable."]}, "run_times": {"this_property": ["r²SCAN+rVV10 single point with band energies, 3 runs (14 atoms, 108 k-points): from 15 s (bands at 32 k-points) to 96 s (bands at 320 k-points) on 16 vCPUs (AMD EPYC), summing to 2.3 min.", "BoltzTraP2, band interpolation and Boltzmann transport, 2 runs (14 atoms, 6 bands): 2 s (32 irreducible k-points) and 2 s (75 irreducible k-points) on 4 vCPUs (AMD EPYC).", "Together these used 37 vCPU-minutes."]}}